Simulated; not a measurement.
{"formula": "Ti2NiIrCu2Ga2", "space_group": "P-4m2", "property": "Bader charges", "method": {"name": "r²SCAN, with Bader's analysis of the density", "program": "our DFT code", "known_error": "In our tests on over 100 crystals, our DFT code's and VASP's mean charges of an element differed by 0.01 e in the median, and by about 0.3 e at most, in perchlorates, where our DFT code's match a calculation with all the electrons."}, "notes": ["Sites are numbered by element in the order of the structure's list, and are given only where an element's atoms differ by 0.05 e or more.", "A Bader charge is not an oxidation state: in a salt it's usually smaller, and in an alloy it also counts how the atoms share the space.", "Our own script averages the atoms' charges, and gives any maximum of the density on a bond between two like atoms of a non-metal or metalloid to those atoms.", "Electrons between the atoms, as in an electride, count as an atom's unless the density has a maximum there.", "The values leave out spin–orbit coupling."], "structure": {"cell": {"a": 4.201, "c": 6.071}, "sites": [["Ti", "2g", 0, 0.5, 0.2459], ["Ni", "1a", 0, 0, 0], ["Ir", "1c", 0.5, 0.5, 0.5], ["Cu", "1b", 0.5, 0.5, 0], ["Cu", "1d", 0, 0, 0.5], ["Ga", "2g", 0, 0.5, 0.7634]], "relaxed_in": "r²SCAN", "starting_structure": "a calculated one from the Open Quantum Materials Database"}, "values": {"mean_charges_e": {"Ti": 1.43, "Ni": -0.86, "Ir": -1.63, "Cu": -0.31, "Ga": 0.13}, "charges_of_unlike_sites_e": {"Cu1": -0.38, "Cu2": -0.25}, "mean_basin_volumes_Å3": {"Ti": 9.5, "Ni": 14.8, "Ir": 21.1, "Cu": 12.9, "Ga": 13.2}}, "ground_state": {"method": "r²SCAN", "program": "our DFT code", "energy_above_hull_meV_per_atom": 77, "magnetic_order": "none"}, "run_times": {"this_property": ["Our DFT code, r²SCAN single point with Bader charges (8 atoms, 810 k-points): 53 s on 4 vCPUs (AMD EPYC)."]}}